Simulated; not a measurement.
{"fragment": "HCO", "formula": "CHO", "covered_by": "CH*, 6 in the cell, or 5.8 a nm²", "face": "Ir(111)", "about": "Part of a network of reactions for the thermal atomic layer deposition of Ir on itself. The slab was cut from the crystal at rev-vdW-DF2's lattice (a = 3.859 Å), and is 11.1 Å thick, with its lowest 67% of atoms held. In rev-vdW-DF2's tests of this slab with Cl, CO and an adatom, a finer k-mesh than the energies' moved an energy of adsorption by up to 0.02 eV (1.0%), a wider cell (where the site was the same) by 0.05 eV (2.3%), and more held layers by 0.06 eV (2.9%), where the percentages are of those energies' mean size.", "method": "Plane-wave PAW DFT in our DFT code. rev-vdW-DF2 made the structures and vibrations, from starts that learned potentials proposed, and r²SCAN+rVV10, optB88-vdW and RPBE are single points on those structures. optB88-vdW is close kin to rev-vdW-DF2, so their agreement shows little. RPBE has no dispersion, so it binds large fragments too weakly, to the slab and to each other. A star marks what is adsorbed. Energies are electronic, with no zero-point energy unless they say so. PET-MAD ran with D3 dispersion. The slab is Ir96, with its lowest 64 atoms held, in a cell of 1.03 nm² by 27.5 Å, with a dipole correction. Its k-mesh is 2×2 shifted for structures and 3×3 shifted for energies, which are extrapolated from a Gaussian smearing of 0.2 eV. Each energy had a search for lower electronic states. rev-vdW-DF2's also tested for a magnet, and the other methods have spin only where it found one. In a bond or a structure the slab's atoms are marked (s) and the layer's (l), and z is from the slab's highest atom under the layer alone. Atoms count as bonded within 1.22 times the sum of their covalent radii plus 0.1 Å, and hollows of different stacking aren't told apart. Wavenumbers are with the slab held still, so by the reduced mass the stretch of a bond to one of its atoms is too low, by up to about half where that atom is much the lighter. The layer is held still too, so the stretch of a heavy atom's bond to one of its light atoms can be several times too low. The layer's copies are spectators, and whatever the equation names is added to them. Every structure has that same count, which stay whole on the slab but are arranged anew, and its energy is taken against the layer alone, as its own search arranged it, which needn't be the lowest way. What is added can squeeze the spectators into the rest of a small cell, which can cost more than on a wide face at this coverage. Only a metal atom that is added, bare or in a complex, may bond to spectators, and not if one of its ligands is their like. Any other bond to one counts as another species, and so as another step. Whether such a layer would form, or last at a process's temperature, isn't tested here.", "the_layer_alone_in_rev-vdW-DF2": {"copies_by_their_bonds": {"C to 3 Ir": 6}}, "known_errors": ["Against 9 binding energies of H, O and small molecules on Ru, Rh and Ir, derived from measurements, the mean absolute error was 0.33 eV (29% of the mean size) in rev-vdW-DF2, 0.49 (43%) in r²SCAN+rVV10, 0.33 (29%) in optB88-vdW and 0.29 (25%) in RPBE. In rev-vdW-DF2, all of them were too strong. RPBE's error is mostly that of NH₃ and two alkanes, which it binds too weakly or not at all. In rev-vdW-DF2, 7 differences between them of over 0.2 eV (0.61 on average) were 25% off, and 100% had the right sign. So rev-vdW-DF2 missed our pass mark (0.2 eV and 25%, with differences under 50% off and 85% right in sign). Trends between faces are barely tested. No measured case had a halogen, a precursor or a large ligand, or was on Mo or a compound.", "That check is of clean faces. Among spectators only two values were checked, water's binding among O on Ru and CO's barrier to burning among O on Rh (with 0.44 of a layer, against the measured 0.5), and the mean absolute error was 0.18 eV (20% of the mean size) in rev-vdW-DF2, 0.33 (37%) in r²SCAN+rVV10, 0.18 (21%) in optB88-vdW and 0.27 (30%) in RPBE. These are too few for a pass.", "A lower arrangement may exist. A fragment that is no step's reactant has seldom had such a start.", "Of 161 random states and tops on covered faces, a search twice as long from another seed found one lower by over 0.1 eV for 29 (18%), by 1.12 eV at most, and only a higher one for 25. It found one for 1 of the 2 that had none.", "In 14 random cases with no spin in the narrower cells, VASP's r²SCAN+rVV10 gave the saddles' heights over their two ends within 0.008 eV of this program's on average (1.0% of their mean size), and 0.04 eV at worst."], "search": "The learned potential PET-MAD relaxed 56 starts, and then 32 changes to the lowest. Some were set aside, as it broke up (7 starts); a spectator broke up (1 start). Another learned potential relaxed the lowest again. DFT relaxed 5 of the proposed structures.", "reaction": "CH4(g) + H2O(g) → HCO* + 2.5 H2(g)", "its_energy_eV": {"covered": {"rev-vdW-DF2": 1.43, "r²SCAN+rVV10": 1.51, "optB88-vdW": 1.42, "RPBE": 2.22, "range": "0.80 eV, 49% of their mean size (0.09 eV without RPBE)", "signs": "agree"}, "clean": {"rev-vdW-DF2": 1.14, "r²SCAN+rVV10": 1.19, "optB88-vdW": 1.09, "RPBE": 1.79}}, "rise_from_the_clean_face_eV": {"rev-vdW-DF2": 0.29, "r²SCAN+rVV10": 0.32, "optB88-vdW": 0.32, "RPBE": 0.44, "range": "0.15 eV, 44% of their mean size (0.03 eV without RPBE)", "signs": "agree"}, "in_rev-vdW-DF2": {"bonded": "C to 2 Ir; O to 1 Ir", "bonded_on_the_clean_face": "C to 1 Ir; O to 1 Ir", "bonds_to_the_slab_Å": {"C1–Ir(s)": [2.13, 2.13], "O3–Ir(s)": [2.11]}, "own_bonds_Å": {"C1–H2": 1.1, "C1–O3": 1.31}, "bader_charge_e": -0.43, "bader_charges_e": {"C1": 0.5, "H2": 0.06, "O3": -0.99}, "work_function_eV": {"the_layer_alone": 4.53, "with_it": 4.51}, "wavenumbers_cm-1": "245 253 379 410 587 801 1175 1190 2923", "to_the_nearest_spectators_Å": ["C1–C(l) 2.86", "C1–C(l) 2.86", "O3–C(l) 3.91"], "structure_Å": "C1 0.00 0.00 1.59; H2 0.57 0.33 2.47; O3 -1.11 -0.64 1.86; Ir(s) 1.09 -0.92 0.01; Ir(s) -0.25 1.41 0.01; Ir(s) -1.69 -0.97 -0.15; C(l) 1.09 -2.60 1.16; C(l) -1.71 2.25 1.16; C(l) -4.45 -2.57 1.17"}, "run_times": ["a search for a fragment's layers with the learned potential PET-MAD (136 atoms): 1,180 s on 16 vCPUs (AMD EPYC).", "anneals by molecular dynamics, and relaxations with a learned potential, and not DFT (108 atoms): 118 s on one shared H100.", "relaxations with a learned potential, and not DFT, 2 runs (108 to 111 atoms): 1 to 2 s each on one shared H100.", "rev-vdW-DF2 relaxation of a slab in our DFT code, 9 runs (108 to 111 atoms): 69 to 392 s each on 16 vCPUs (AMD EPYC, Intel Xeon).", "rev-vdW-DF2 single point on a slab in our DFT code, with a search for lower electronic states, 4 runs (108 to 111 atoms): 55 to 1,490 s each on 16 vCPUs (AMD EPYC, Intel Xeon).", "a search for a fragment's poses with the learned potential PET-MAD (99 atoms): 181 s on 16 vCPUs (AMD EPYC).", "a search for a fragment's poses among spectators with the learned potential PET-MAD (111 atoms): 376 s on 16 vCPUs (Intel Xeon).", "r²SCAN+rVV10 single point on a slab in our DFT code, with a search for lower electronic states, 2 runs (108 to 111 atoms): 253 to 370 s each on 16 vCPUs (AMD EPYC, Intel Xeon).", "optB88-vdW single point on a slab in our DFT code, with a search for lower electronic states, 2 runs (108 to 111 atoms): 68 to 88 s each on 16 vCPUs (AMD EPYC).", "RPBE single point on a slab in our DFT code, with a search for lower electronic states, 2 runs (108 to 111 atoms): 54 to 73 s each on 16 vCPUs (AMD EPYC).", "rev-vdW-DF2 force constants of an adsorbate by finite differences in our DFT code (111 atoms): 475 s on 16 vCPUs (AMD EPYC)."]}